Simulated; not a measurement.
{"formula": "ScZr2Te4", "space_group": "C2/m", "property": "orbital make-up of the electronic states", "method": {"name": "r²SCAN+rVV10, with Löwdin's projections of the states", "program": "our DFT code", "known_error": "In our tests on 61 crystals, our DFT code and VASP agreed within 0.05 eV on a centre and 1 point on a share nine times in ten, but another choice of orbitals often changes a share by 10 to 60% of itself, and typically moves a centre by 0.1 eV, or by 0.3 for an early metal's d and 0.7 for a metal's p."}, "notes": ["Our DFT code projects the states on free atoms' orbitals, made orthogonal by Löwdin's method, and our own script averages over energy, so counts and shares are approximate.", "A shell's centre is the mean energy of the middle 80% of its filled states, over all its element's atoms, and its marks are the means around their 10% and 90% points. Its count includes its share of the bonds, so a formally empty shell has one too.", "Energies are from the Fermi level, and states are counted down to −17 eV. A shell may have gaps between its marks, so its centre is a mean and needn't be a level. Weight in a distant band can pull a mark far out, and the centre too.", "Densities of states are of both spins, and are converged to about 5%, except beside narrow peaks and in dips. Those at the Fermi level are averaged over about 0.1 eV, so beside a steep edge they take in its tail.", "The rest of the states lies in shells that aren't named, such as most elements' outer s, or in no orbital, as between the atoms. Most metals' empty p shells aren't projected on, so their neighbours' counts and shares take in part of that weight.", "The d shell of Sc is wide enough to take in part of the neighbours' states, so its weight in the filled states and at the Fermi level can be too high.", "These states are calculated without spin–orbit coupling, which would split Te 5p."], "structure": {"cell": {"a": 15.287, "b": 3.963, "c": 7.134, "beta": 117.06}, "sites": [["Sc", "2a", 0, 0, 0], ["Zr", "4i", 0.2509, 0, 0.2951], ["Te", "4i", 0.1074, 0, 0.4509], ["Te", "4i", 0.3669, 0, 0.0363]], "relaxed_in": "r²SCAN+rVV10", "starting_structure": "a calculated one from the Alexandria database"}, "values": {"filled_shells": {"Sc 3d": {"electrons_per_atom": 1.8, "centre_eV": -2.74, "lower_mark_eV": null, "upper_mark_eV": -0.4}, "Zr 4d": {"electrons_per_atom": 3.1, "centre_eV": -2.44, "lower_mark_eV": null, "upper_mark_eV": -0.2}, "Te 5s": {"electrons_per_atom": 1.7, "centre_eV": -11.85, "lower_mark_eV": -12.5, "upper_mark_eV": -10.2}, "Te 5p": {"electrons_per_atom": 4.5, "centre_eV": -3.51, "lower_mark_eV": -5.1, "upper_mark_eV": -2.0}}, "states_at_the_fermi_level_per_eV_per_atom": 0.46, "mean_states_per_eV_per_atom_in_ranges_from_the_fermi_level": {"−1.5 to 0 eV": 0.31, "−0.3 to 0 eV": 0.5, "0 to 0.3 eV": 0.39, "0 to 1.5 eV": 0.75}, "shares_at_the_fermi_level_percent": {"Zr 4d": 74, "Te 5p": 13, "Sc 3d": 8, "the rest": 4}, "states_at_the_fermi_level_per_eV_per_atom_of_its_element": {"Sc 3d": 0.27, "Zr 4d": 1.2, "Te 5s": 0.004, "Te 5p": 0.1}}, "ground_state": {"method": "r²SCAN+rVV10", "program": "our DFT code", "energy_above_hull_meV_per_atom": 6, "magnetic_order": "none"}, "notes_on_the_results": {"notes": ["Part of Sc 3d lies far down, among the s bands, which pull its lower mark down to −7.4 eV, so that isn't given as a value.", "Part of Zr 4d lies far down, among the s bands, which pull its lower mark down to −7.0 eV, so that isn't given as a value.", "Within 1.5 eV of the Fermi level the density of states, per eV and atom and averaged over about 0.1 eV, is highest (1.27) at +0.95 eV. Within 1.5 eV of the Fermi level it is lowest (0.020) at −0.95 eV."]}, "run_times": {"this_property": ["Our DFT code, r²SCAN+rVV10 single point with density of states (7 atoms, 486 k-points, 3,179-point k-mesh for the density of states): 54 s on 16 vCPUs (AMD EPYC)."]}}